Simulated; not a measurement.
{"formula": "CuFeS2", "space_group": "I-42d", "property": "sound speeds, the Debye temperature, and rough estimates of the thermal conductivity", "method": {"name": "Christoffel's equation for sound, starting from the crystal as relaxed in r²SCAN", "program": "VASP 6.6.1", "run_in": "r²SCAN", "by_quantity": ["Debye temperature, longitudinal speed of sound, transverse speed of sound: r²SCAN, from the elastic constants"], "in_general": "The elastic constants, from strained cells in the ground state's own method, give the speeds and the Debye temperature. Cahill's model gives the conductivity of a glass, and Slack's formula a rough one for the crystal, with no scattering calculated and the anharmonicity guessed from Poisson's ratio. In our test on 51 measured crystals, with r²SCAN's elastic constants, Slack's was typically off by a factor of 2.6, either way. The ground state's own program gives the stresses. Our own scripts fit the elastic constants to them, and apply the published formulas."}, "structure": {"cell": {"a": 5.261, "c": 10.391}, "sites": [["Cu", "4a", 0, 0, 0], ["Fe", "4b", 0, 0, 0.5], ["S", "8d", 0.2548, 0.25, 0.125]], "relaxed_in": "r²SCAN", "starting_structure": "a measured one from the Crystallography Open Database"}, "values": {"longitudinal_sound_speed_of_a_polycrystal_in_km/s": 5.34, "shear_sound_speed_of_a_polycrystal_in_km/s": 2.53, "Debye_mean_of_the_sound_speeds_in_km/s": 2.83, "highest_sound_speed_in_any_direction_in_km/s": 5.57, "lowest_sound_speed_in_any_direction_in_km/s": 2.05, "acoustic_impedance_of_a_polycrystal_in_MRayl": 22.6, "Debye_temperature_from_the_elastic_constants_in_K": 321, "least_lattice_thermal_conductivity_at_300_K_by_Cahill's_model_in_W/(m_K)": 0.76, "lattice_thermal_conductivity_at_300_K_by_Slack's_formula_in_W/(m_K)": 2.1}, "notes_on_the_results": {"notes": ["Sound, from the elastic constants by VASP's r²SCAN: in a polycrystal 5.34 km/s lengthwise and 2.53 in shear, from a bulk modulus of 84.8 GPa, a shear modulus of 27.0 GPa and a density of 4.24 g/cm³. Its acoustic impedance is 22.6 MRayl.", "The three waves' speeds in km/s are 5.09, 2.89 and 2.87 along a; 5.04, 2.87 and 2.87 along c. Over all directions they range from 2.05 to 5.57.", "Debye temperature: 321 K, from a mean speed of 2.83 km/s, which is over the single crystal's directions and weights the slowest waves most.", "Cahill's model gives 0.76 W/(m K) at 300 K for the conductivity that its lattice would have as a glass, which is roughly the least that it could have.", "Slack's formula gives 2.1 W/(m K) at 300 K, for 8 atoms in the primitive cell and a Grüneisen parameter of 2.18, which is only guessed from Poisson's ratio, 0.36. No scattering of phonons was calculated."]}, "run_times": {"this_calculation": ["The learned potential PET-OMat, finite-difference Hessian to precondition DFT's relaxation, 5 runs (8 atoms): 12 s each on 4 vCPUs (Intel Xeon), summing to 60 s.", "VASP, r²SCAN relaxation in a fixed cell for the elastic constants, 4 runs (8 atoms, 400 k-points, spin-polarised): from 7.9 min (3 steps) to 22 min (4 steps) on 32 vCPUs, summing to 57 min.", "VASP, r²SCAN relaxation in a fixed cell for the elastic constants (8 atoms, 400 k-points, spin-polarised, 2 steps): 9.1 min on 16 vCPUs (AMD EPYC).", "Together these used 33 vCPU-hours."]}}